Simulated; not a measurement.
{"material": "amorphous Er₁O₀.₉₁N₀.₃₉ on monolayer MoSe₂", "family": "amorphous insulators on monolayer channels", "design": {"channel": "MoSe2", "host": "Er", "guest": null, "share": 0.3, "nitrogen": 0.3}, "what": "one periodic stack of amorphous Er₁O₀.₉₁N₀.₃₉ and monolayer MoSe₂, with two interfaces", "formula": "Er51Mo12H8N21O49Se24", "method": "A stack is periodic, with one perfect trigonal prismatic sheet of 12 formula units between the two faces of a film of the insulator. The film was melted and quenched alone by the learned potential PET-MAD, with every mass set to 25 u, and four hydrogens on each face, which extra anions balance (two H₂O in an oxide). Restraints kept it within 21 Å, the anions apart, and each hydrogen on an anion near its face. That potential, with D3's dispersion, laid the sheet on the film and set the stack's height. Then r²SCAN+rVV10 relaxed its atoms for up to about eight steps at Γ, and r²SCAN at one other k-point lined up the sheet and the film's middle by the potentials at their atoms. The insulator's edges are medians over 6 cells of the glass alone, which PET-MAD quenched and r²SCAN relaxed. They are from PBE0 with 1/ε∞ of exact exchange, in one snapshot of PET-MAD's zero-point and 300 K vibrations. The sheet is cut from the 2H crystal, as r²SCAN+rVV10 relaxes that. Its edges are the free sheet's in HSE06, each moved as spin–orbit coupling moves r²SCAN's. The code is our DFT code, but for the crystal, the spin–orbit shifts and the glass's ε∞, which are VASP's.", "check_against_measurements": {"summary": "This method failed its check, against 20 barriers for holes by photoemission on MoS₂ and WS₂ of one or more layers. A change of insulator was 1.31 eV off (root mean square), where 0.5 was allowed and predicting no change gives 1.28. The values were 1.0 eV off, and the worst, one each of TiO₂ and ZnO, 2.5 eV. Three changes of channel on silica were 0.95 eV off, against 0.57. Six conduction edges by internal photoemission were from 0.4 eV too low to 1.4 eV too high. These figures are from before hydrogen was tethered to the anions in the melt. The channel's gap, which the barrier for electrons subtracts, is unchecked, as are the density, the permittivity and the bonds.", "properties": {}}, "known_limit": "Where our DFT code holds a lanthanide's 4f shell in the core, it uses pslibrary's PAW files with an added f projector. That projector was set by agreement with VASP, so a repeat in VASP isn't wholly independent.", "caveats": ["The barriers rest on the dipoles of the film's faces, which the potential and the assumed amount of hydrogen set, and the standard errors leave that out. The potential feels no long-range field, and nothing keeps a film unpolarised. So a stack's barriers are for the film's middle, between faces whose own can differ by 2 eV. An insulator that is grown on a sheet may meet it quite differently, and its screening of the sheet's gap isn't included.", "A stack has a gap if r²SCAN gives it over 0.3 eV at its one k-point. The others are averaged in, and the mean is unsound if they are the majority.", "The learned potential treated Er as Y. DFT has Er with its 4f shell in the core, so the edges leave out any 4f levels.", "By our own rule, a cell is partly crystallised if its cations' strongest Bragg peak is over half a perfect crystal's. Glassy ones have 0.15 to 0.4 of it, and some lie between.", "The hybrid's gaps of these glasses can miss those of real films by about 2 eV either way. Silica's is 9.9 eV against a measured 8.9 (Afanas'ev and Stesmans, 2000).", "The quick quench leaves defects in some films, such as molecules of water, or silicon with under four anions."], "this_stack": {"electron_barrier_ev": 2.441, "hole_barrier_ev": -0.788, "r2scan_gap_at_one_k_point_ev": 0.38}, "mean_of_all_stacks": {"electron_barrier_ev": null, "hole_barrier_ev": null, "percent_with_a_gap": 25.0}, "partly_crystallised": false, "strongest_bragg_peak_of_the_cations": 0.25, "closest_pair_across_without_hydrogen": {"atoms": "Se–O", "angstrom": 3.07}, "hydrogens_on_no_anion": 0, "oxygens_with_two_or_more_hydrogens": 0, "quench_ps": 15.0, "structure_from_learned_potential": {"lattice_angstrom": [[11.46, 0.0, 0.0], [-5.73, 9.924, 0.0], [0.0, 0.0, 24.563]], "sites_fractional": [["Mo", 0.1644, 0.6851, 0.0692], ["Se", 0.8318, 0.3533, 0.0004], ["Se", 0.8289, 0.35, 0.135], ["Mo", 0.3318, 0.0207, 0.0685], ["Se", 0.998, 0.6868, 0.0016], ["Se", 0.9975, 0.6862, 0.136], ["Mo", 0.164, 0.1884, 0.0707], ["Se", 0.8306, 0.8521, 0.002], ["Se", 0.831, 0.8526, 0.1376], ["Mo", 0.3315, 0.5191, 0.0709], ["Se", 0.9976, 0.1851, 0.0025], ["Se", 0.9966, 0.187, 0.1375], ["Mo", 0.4991, 0.853, 0.0691], ["Se", 0.1673, 0.5195, 0.0026], ["Se", 0.1622, 0.5187, 0.1371], ["Mo", 0.4966, 0.3513, 0.0692], ["Se", 0.1632, 0.0229, 0.003], ["Se", 0.1658, 0.0209, 0.136], ["Mo", 0.6651, 0.6865, 0.0701], ["Se", 0.3291, 0.3521, 0.0028], ["Se", 0.3328, 0.3527, 0.1381], ["Mo", 0.8317, 0.019, 0.0699], ["Se", 0.4975, 0.686, 0.0033], ["Se", 0.4989, 0.6868, 0.1375], ["Mo", 0.6641, 0.1859, 0.0679], ["Se", 0.3307, 0.8515, 0.0021], ["Se", 0.3324, 0.8538, 0.1354], ["Mo", 0.8308, 0.5181, 0.0684], ["Se", 0.4972, 0.1857, 0.0003], ["Se", 0.4982, 0.1852, 0.1361], ["Mo", 0.9969, 0.8536, 0.0694], ["Se", 0.6621, 0.5193, 0.0027], ["Se", 0.6651, 0.5179, 0.1356], ["Mo", 0.9974, 0.3524, 0.069], ["Se", 0.6666, 0.0189, 0.0016], ["Se", 0.6637, 0.0202, 0.136], ["O", 0.0251, 0.6573, 0.5281], ["N", 0.9411, 0.1389, 0.3596], ["N", 0.2572, 0.9223, 0.2609], ["Er", 0.8306, 0.6389, 0.3079], ["O", 0.2464, 0.7545, 0.4312], ["O", 0.0879, 0.1406, 0.6262], ["Er", 0.9838, 0.0693, 0.5303], ["Er", 0.4999, 0.3976, 0.3394], ["Er", 0.1061, 0.172, 0.7211], ["O", 0.0746, 0.9417, 0.5397], ["O", 0.8532, 0.9048, 0.464], ["Er", 0.682, 0.3315, 0.8249], ["O", 0.0238, 0.0417, 0.2557], ["N", 0.9152, 0.418, 0.4479], ["O", 0.2025, 0.4396, 0.4284], ["Er", 0.5404, 0.5175, 0.7041], ["N", 0.7776, 0.5487, 0.8702], ["Er", 0.0867, 0.0318, 0.8625], ["Er", 0.479, 0.9227, 0.264], ["Er", 0.2224, 0.8659, 0.5034], ["O", 0.9854, 0.2696, 0.5329], ["Er", 0.0982, 0.9383, 0.6288], ["O", 0.4945, 0.2321, 0.2889], ["O", 0.6071, 0.833, 0.2765], ["Er", 0.2255, 0.4318, 0.5222], ["O", 0.1093, 0.5769, 0.8795], ["N", 0.2085, 0.159, 0.7963], ["Er", 0.1599, 0.8334, 0.7455], ["O", 0.8204, 0.6257, 0.4324], ["O", 0.8656, 0.024, 0.7131], ["Er", 0.8827, 0.2134, 0.436], ["N", 0.2748, 0.5537, 0.7898], ["N", 0.4328, 0.5445, 0.8849], ["O", 0.1622, 0.9007, 0.8943], ["O", 0.4799, 0.1629, 0.8323], ["O", 0.664, 0.6656, 0.5072], ["O", 0.696, 0.2043, 0.3865], ["Er", 0.4685, 0.6236, 0.2768], ["Er", 0.9986, 0.9796, 0.3961], ["O", 0.3963, 0.6351, 0.5059], ["Er", 0.4072, 0.9596, 0.6498], ["O", 0.5081, 0.4232, 0.7931], ["Er", 0.2682, 0.1417, 0.2746], ["O", 0.8258, 0.8231, 0.3437], ["N", 0.0093, 0.7569, 0.6765], ["Er", 0.5546, 0.4553, 0.5309], ["Er", 0.6799, 0.3275, 0.6347], ["Er", 0.8894, 0.7534, 0.5069], ["O", 0.7156, 0.4488, 0.3488], ["O", 0.3102, 0.8335, 0.8089], ["Er", 0.0097, 0.6924, 0.8624], ["O", 0.4754, 0.1573, 0.6106], ["Er", 0.0212, 0.6296, 0.4189], ["O", 0.2726, 0.7463, 0.6925], ["N", 0.0509, 0.7006, 0.3322], ["Er", 0.9896, 0.2828, 0.6267], ["N", 0.6905, 0.3575, 0.5317], ["N", 0.7648, 0.1791, 0.6337], ["Er", 0.3382, 0.2496, 0.6217], ["O", 0.535, 0.922, 0.5853], ["N", 0.4148, 0.0527, 0.4742], ["O", 0.0301, 0.3247, 0.7212], ["O", 0.7321, 0.6505, 0.7503], ["N", 0.2666, 0.0361, 0.6933], ["O", 0.1009, 0.1604, 0.4541], ["N", 0.6819, 0.3334, 0.7302], ["Er", 0.913, 0.4329, 0.5363], ["O", 0.2382, 0.8685, 0.5931], ["Er", 0.3994, 0.1995, 0.7557], ["O", 0.8794, 0.9757, 0.8504], ["O", 0.6317, 0.8112, 0.8057], ["N", 0.3186, 0.3505, 0.7009], ["N", 0.331, 0.3138, 0.5371], ["Er", 0.1607, 0.2869, 0.3666], ["Er", 0.8601, 0.5677, 0.7171], ["N", 0.0964, 0.2862, 0.8689], ["Er", 0.5456, 0.0062, 0.4171], ["O", 0.0093, 0.8491, 0.8028], ["Er", 0.2322, 0.9016, 0.3602], ["Er", 0.8376, 0.8669, 0.7696], ["Er", 0.3164, 0.1859, 0.4585], ["Er", 0.7003, 0.2751, 0.3001], ["O", 0.5711, 0.9779, 0.7124], ["Er", 0.3602, 0.6495, 0.4207], ["Er", 0.704, 0.9603, 0.6419], ["Er", 0.3049, 0.3839, 0.8215], ["O", 0.0002, 0.5956, 0.7803], ["O", 0.4832, 0.6673, 0.6921], ["Er", 0.627, 0.6092, 0.8382], ["Er", 0.708, 0.0022, 0.8614], ["O", 0.3193, 0.6903, 0.2619], ["Er", 0.7668, 0.1783, 0.7316], ["O", 0.5567, 0.4381, 0.6246], ["O", 0.8839, 0.4977, 0.2532], ["N", 0.6194, 0.5541, 0.2673], ["Er", 0.5803, 0.122, 0.5396], ["Er", 0.0453, 0.4357, 0.8086], ["Er", 0.8166, 0.0022, 0.2911], ["Er", 0.6108, 0.8292, 0.5196], ["O", 0.5018, 0.3708, 0.4347], ["Er", 0.45, 0.786, 0.7551], ["Er", 0.3264, 0.6681, 0.8729], ["Er", 0.6833, 0.72, 0.4108], ["Er", 0.2578, 0.5186, 0.692], ["Er", 0.7064, 0.3808, 0.4336], ["O", 0.8956, 0.4853, 0.6348], ["O", 0.3064, 0.3533, 0.2973], ["Er", 0.3729, 0.9781, 0.8749], ["N", 0.7888, 0.2101, 0.8228], ["O", 0.7014, 0.067, 0.4858], ["O", 0.0825, 0.8575, 0.437], ["O", 0.4905, 0.5921, 0.365], ["O", 0.5704, 0.8251, 0.4308], ["Er", 0.1075, 0.6585, 0.6216], ["Er", 0.131, 0.682, 0.256], ["O", 0.4967, 0.8887, 0.8894], ["O", 0.6951, 0.1003, 0.2672], ["O", 0.7984, 0.9133, 0.5758], ["N", 0.2283, 0.1107, 0.3636], ["N", 0.1555, 0.4891, 0.6078], ["O", 0.4283, 0.922, 0.3459], ["H", 0.8542, 0.478, 0.2158], ["H", 0.6062, 0.4853, 0.238], ["H", 0.2319, 0.9322, 0.2217], ["H", 0.0096, 0.9906, 0.2227], ["H", 0.4394, 0.5135, 0.9231], ["H", 0.7598, 0.5244, 0.9108], ["H", 0.9993, 0.2121, 0.8616], ["H", 0.0911, 0.3253, 0.9056]]}, "structure_after_r2scan": {"lattice_angstrom": [[11.46, 0.0, 0.0], [-5.73, 9.924, 0.0], [0.0, 0.0, 24.563]], "sites_fractional": [["Mo", 0.1814, 0.7055, 0.0681], ["Se", 0.8476, 0.3722, 0.0006], ["Se", 0.8456, 0.3699, 0.1363], ["Mo", 0.3472, 0.039, 0.0688], ["Se", 0.0131, 0.7048, 0.0006], ["Se", 0.0162, 0.7072, 0.1355], ["Mo", 0.18, 0.2064, 0.0707], ["Se", 0.8465, 0.8709, 0.0014], ["Se", 0.8479, 0.8716, 0.1372], ["Mo", 0.3479, 0.539, 0.0705], ["Se", 0.0139, 0.2042, 0.002], ["Se", 0.0122, 0.2057, 0.1378], ["Mo", 0.5148, 0.8721, 0.0683], ["Se", 0.183, 0.538, 0.0014], ["Se", 0.1788, 0.5387, 0.137], ["Mo", 0.5136, 0.3711, 0.0701], ["Se", 0.1804, 0.0422, 0.0016], ["Se", 0.1816, 0.0392, 0.1371], ["Mo", 0.6806, 0.7046, 0.07], ["Se", 0.3464, 0.3713, 0.0031], ["Se", 0.3482, 0.3724, 0.1387], ["Mo", 0.8473, 0.0382, 0.0694], ["Se", 0.5142, 0.7046, 0.0021], ["Se", 0.5151, 0.7065, 0.1379], ["Mo", 0.6805, 0.2044, 0.0681], ["Se", 0.3475, 0.8727, 0.0008], ["Se", 0.3488, 0.8725, 0.1362], ["Mo", 0.847, 0.5382, 0.0689], ["Se", 0.5136, 0.2059, 0.0009], ["Se", 0.5146, 0.2036, 0.1371], ["Mo", 0.0148, 0.873, 0.0685], ["Se", 0.6785, 0.5378, 0.0024], ["Se", 0.6809, 0.5378, 0.1377], ["Mo", 0.0134, 0.3716, 0.0689], ["Se", 0.6823, 0.038, 0.0002], ["Se", 0.6802, 0.0384, 0.1363], ["O", 0.0278, 0.6447, 0.5244], ["N", 0.9359, 0.1297, 0.3654], ["N", 0.25, 0.9135, 0.2657], ["Er", 0.8408, 0.6264, 0.324], ["O", 0.2751, 0.7658, 0.4328], ["O", 0.084, 0.13, 0.6237], ["Er", 0.9802, 0.0539, 0.5307], ["Er", 0.5002, 0.393, 0.3425], ["Er", 0.0967, 0.1666, 0.7177], ["O", 0.0638, 0.9215, 0.5392], ["O", 0.8559, 0.8969, 0.4654], ["Er", 0.6679, 0.3227, 0.8178], ["O", 0.0182, 0.0383, 0.2578], ["N", 0.9128, 0.4055, 0.4508], ["O", 0.1961, 0.437, 0.4338], ["Er", 0.5289, 0.5082, 0.7004], ["N", 0.7676, 0.5445, 0.8631], ["Er", 0.0742, 0.015, 0.8548], ["Er", 0.4771, 0.9096, 0.2684], ["Er", 0.2194, 0.8623, 0.5056], ["O", 0.9787, 0.2519, 0.5324], ["Er", 0.0975, 0.9332, 0.6277], ["O", 0.4721, 0.2241, 0.2916], ["O", 0.6017, 0.8286, 0.2947], ["Er", 0.2182, 0.4167, 0.5244], ["O", 0.1056, 0.5798, 0.8734], ["N", 0.194, 0.1581, 0.7942], ["Er", 0.1546, 0.8251, 0.7416], ["O", 0.8261, 0.6146, 0.4222], ["O", 0.8583, 0.024, 0.7106], ["Er", 0.864, 0.1951, 0.441], ["N", 0.2644, 0.5498, 0.7845], ["N", 0.426, 0.5467, 0.8786], ["O", 0.157, 0.8936, 0.8882], ["O", 0.4654, 0.1575, 0.826], ["O", 0.6732, 0.6596, 0.5027], ["O", 0.6806, 0.1833, 0.4005], ["Er", 0.4716, 0.622, 0.2874], ["Er", 0.0011, 0.9734, 0.3991], ["O", 0.4028, 0.6148, 0.5111], ["Er", 0.4002, 0.9547, 0.648], ["O", 0.496, 0.4189, 0.7881], ["Er", 0.2564, 0.1352, 0.2829], ["O", 0.8348, 0.8199, 0.347], ["N", 0.0077, 0.7556, 0.675], ["Er", 0.5505, 0.451, 0.5293], ["Er", 0.6779, 0.3288, 0.6333], ["Er", 0.8951, 0.7387, 0.5004], ["O", 0.7096, 0.4139, 0.3451], ["O", 0.3114, 0.8293, 0.8032], ["Er", 0.999, 0.6859, 0.8556], ["O", 0.4738, 0.1524, 0.6112], ["Er", 0.0414, 0.6155, 0.425], ["O", 0.2662, 0.7399, 0.6894], ["N", 0.0649, 0.6868, 0.3402], ["Er", 0.9863, 0.2662, 0.6236], ["N", 0.6874, 0.3555, 0.5309], ["N", 0.7657, 0.186, 0.6293], ["Er", 0.3384, 0.2422, 0.6199], ["O", 0.5299, 0.9187, 0.5853], ["N", 0.4074, 0.0469, 0.4797], ["O", 0.0268, 0.319, 0.7189], ["O", 0.7212, 0.6481, 0.7463], ["N", 0.2601, 0.0279, 0.6926], ["O", 0.1057, 0.1519, 0.4567], ["N", 0.6864, 0.3361, 0.7271], ["Er", 0.9085, 0.4202, 0.5385], ["O", 0.2309, 0.86, 0.5932], ["Er", 0.3786, 0.1941, 0.7532], ["O", 0.8692, 0.9685, 0.8458], ["O", 0.6222, 0.8084, 0.7993], ["N", 0.3092, 0.3417, 0.6977], ["N", 0.3286, 0.3046, 0.5369], ["Er", 0.1535, 0.2764, 0.3769], ["Er", 0.8526, 0.5712, 0.7137], ["N", 0.0899, 0.3013, 0.8642], ["Er", 0.5247, 0.9819, 0.4259], ["O", 0.0005, 0.8455, 0.7977], ["Er", 0.2338, 0.8969, 0.365], ["Er", 0.8267, 0.864, 0.7653], ["Er", 0.3204, 0.182, 0.4608], ["Er", 0.6429, 0.2094, 0.3166], ["O", 0.5662, 0.9751, 0.7079], ["Er", 0.3666, 0.6356, 0.4289], ["Er", 0.7006, 0.9706, 0.6393], ["Er", 0.2947, 0.3841, 0.8178], ["O", 0.9956, 0.597, 0.7754], ["O", 0.4668, 0.6506, 0.6895], ["Er", 0.617, 0.6025, 0.8307], ["Er", 0.6949, 0.9919, 0.8536], ["O", 0.3267, 0.6896, 0.2653], ["Er", 0.7617, 0.1772, 0.7285], ["O", 0.5479, 0.4298, 0.6226], ["O", 0.914, 0.5709, 0.2466], ["N", 0.6256, 0.5591, 0.2774], ["Er", 0.5783, 0.1202, 0.5413], ["Er", 0.0418, 0.4386, 0.8019], ["Er", 0.8163, 0.9963, 0.298], ["Er", 0.6143, 0.8246, 0.5225], ["O", 0.5031, 0.3629, 0.4351], ["Er", 0.4425, 0.7791, 0.747], ["Er", 0.3188, 0.6688, 0.8636], ["Er", 0.6863, 0.722, 0.4121], ["Er", 0.2473, 0.5071, 0.6882], ["Er", 0.7129, 0.3808, 0.4346], ["O", 0.8832, 0.496, 0.6309], ["O", 0.2993, 0.3425, 0.3083], ["Er", 0.3672, 0.9723, 0.8667], ["N", 0.766, 0.1967, 0.8181], ["O", 0.6872, 0.0467, 0.4905], ["O", 0.079, 0.8389, 0.438], ["O", 0.4892, 0.5839, 0.3723], ["O", 0.569, 0.8155, 0.4346], ["Er", 0.0984, 0.6511, 0.6201], ["Er", 0.1343, 0.6825, 0.2618], ["O", 0.4894, 0.887, 0.8876], ["O", 0.6906, 0.0861, 0.2669], ["O", 0.7928, 0.9176, 0.5762], ["N", 0.2204, 0.0939, 0.3687], ["N", 0.1384, 0.4759, 0.6056], ["O", 0.4541, 0.9784, 0.3443], ["H", 0.8434, 0.5184, 0.2212], ["H", 0.631, 0.496, 0.2492], ["H", 0.1951, 0.9129, 0.2322], ["H", 0.0002, 0.9661, 0.2328], ["H", 0.4403, 0.5244, 0.9174], ["H", 0.7479, 0.5173, 0.9034], ["H", 0.9994, 0.2146, 0.86], ["H", 0.0808, 0.3436, 0.8993]]}, "definitions": "The barrier for holes is the channel's valence edge less the insulator's, and that for electrons is the insulator's conduction edge less the channel's. By our own rule, the glass's valence edge passes over one filled level for every 20 anions, which in oxides usually puts it 0.2 to 0.7 eV under the highest, and with nitrogen can put it further. Its conduction edge passes over up to as many empty levels that are spread over fewer than ten atoms.", "notes_on_the_results": {"why_null": "Most of this design's stacks have no gap, so charge can cross their interfaces and pin the line-up. The mean barriers are left null, as are those of each stack with no gap."}, "run_times": ["r²SCAN and HSE06 on the channel in our DFT code, 2 runs (3 to 12 atoms): 10 to 58 s each on 16 vCPUs (AMD EPYC).", "melt, quench and vibrations of the glass with PET-MAD, 6 runs (99 atoms): 1,935 to 2,659 s each on 4 vCPUs (AMD EPYC).", "r²SCAN relaxation of the glass in our DFT code, 6 runs (99 atoms): 198 to 2,080 s each on 16 vCPUs (AMD EPYC, Intel Xeon).", "levels of the glass in our DFT code, once with HSE06 and twice with dielectric-dependent PBE0, 6 runs (99 atoms): 238 to 650 s each on 16 vCPUs (AMD EPYC, Intel Xeon).", "melt and quench of the film with PET-MAD, 16 runs (129 atoms): 1,368 to 2,570 s each on 4 vCPUs (AMD EPYC, Intel Xeon).", "relaxation of the sheet on the film with PET-MAD and D3, 16 runs (165 atoms): 214 to 756 s each on 4 vCPUs (AMD EPYC).", "r²SCAN+rVV10 relaxation of the stack in our DFT code, 16 runs (165 atoms): 118 to 369 s each on 16 vCPUs (AMD EPYC, Intel Xeon)."]}